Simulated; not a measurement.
{"formula": "La3Ga2Ge2", "space_group": "C2/m", "property": "Bader charges", "method": {"name": "r²SCAN, with Bader's analysis of the density", "program": "our DFT code", "known_error": "In our tests on over 100 crystals, our DFT code's and VASP's mean charges of an element differed by 0.01 e in the median, and by about 0.3 e at most, in perchlorates, where our DFT code's match a calculation with all the electrons."}, "notes": ["Sites are numbered by element in the order of the structure's list, and are given only where an element's atoms differ by 0.05 e or more.", "A Bader charge is not an oxidation state: in a salt it's usually smaller, and in an alloy it also counts how the atoms share the space.", "Our own script averages the atoms' charges, and gives any maximum of the density on a bond between two like atoms of a non-metal or metalloid to those atoms.", "Electrons between the atoms, as in an electride, count as an atom's unless the density has a maximum there."], "values": {"mean_charges_e": {"La": 1.38, "Ga": -0.64, "Ge": -1.42}, "charges_of_unlike_sites_e": {"La1": 1.46, "La2": 1.33}, "mean_basin_volumes_Å3": {"La": 24.5, "Ga": 22.6, "Ge": 31.5}}, "structure": {"cell": {"a": 11.313, "b": 4.322, "c": 8.443, "beta": 118.34}, "sites": [["La", "2a", 0, 0, 0], ["La", "4i", 0.1598, 0, 0.6217], ["Ga", "4i", 0.305, 0, 0.0723], ["Ge", "4i", 0.4566, 0, 0.6938]], "relaxed_in": "r²SCAN", "starting_structure": "a calculated one from the Alexandria database"}, "ground_state": {"method": "r²SCAN", "program": "our DFT code", "energy_above_hull_meV_per_atom": 29, "magnetic_order": "none"}, "run_times": {"this_property": ["Our DFT code, r²SCAN single point with Bader charges (7 atoms, 525 k-points): 13 s on 16 vCPUs (AMD EPYC)."]}}